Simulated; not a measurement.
{"formula": "HfCu2Al5", "space_group": "I4/mmm", "property": "orbital make-up of the electronic states", "method": {"name": "r²SCAN, with Löwdin's projections of the states", "program": "our DFT code", "known_error": "In our tests on 61 crystals, our DFT code and VASP agreed within 0.05 eV on a centre and 1 point on a share nine times in ten, but another choice of orbitals often changes a share by 10 to 60% of itself, and typically moves a centre by 0.1 eV, or by 0.3 for an early metal's d and 0.7 for a metal's p."}, "notes": ["Our DFT code projects the states on free atoms' orbitals, made orthogonal by Löwdin's method, and our own script averages over energy, so counts and shares are approximate.", "A shell's centre is the mean energy of the middle 80% of its filled states, over all its element's atoms, and its marks are the means around their 10% and 90% points. Its count includes its share of the bonds, so a formally empty shell has one too.", "Energies are from the Fermi level, and states are counted down to −12 eV, or −17 for Hf 5d and Al 3p. A shell may have gaps between its marks, so its centre is a mean and needn't be a level. Weight in a distant band can pull a mark far out, and the centre too.", "Densities of states are of both spins, and are converged to about 5%, except beside narrow peaks and in dips. Those at the Fermi level are averaged over about 0.1 eV, so beside a steep edge they take in its tail.", "The rest of the states lies in shells that aren't named, such as most elements' outer s, or in no orbital, as between the atoms. Most metals' empty p shells aren't projected on, so their neighbours' counts and shares take in part of that weight.", "These states are calculated without spin–orbit coupling, which would split Hf 5d."], "structure": {"cell": {"a": 4.051, "c": 14.484}, "sites": [["Hf", "2a", 0, 0, 0], ["Cu", "4e", 0, 0, 0.2448], ["Al", "2b", 0, 0, 0.5], ["Al", "8g", 0, 0.5, 0.1429]], "relaxed_in": "r²SCAN", "starting_structure": "a calculated one, made by putting other elements into a structure from the Materials Project or the Crystallography Open Database and relaxing it with the learned potential PET-OMat"}, "values": {"filled_shells": {"Hf 5d": {"electrons_per_atom": 3.6, "centre_eV": -2.87, "lower_mark_eV": -6.4, "upper_mark_eV": -0.8}, "Cu 3d": {"electrons_per_atom": 9.7, "centre_eV": -4.6, "lower_mark_eV": -5.7, "upper_mark_eV": -3.4}, "Al 3p": {"electrons_per_atom": 2.3, "centre_eV": -4.52, "lower_mark_eV": -8.7, "upper_mark_eV": -1.4}}, "states_at_the_fermi_level_per_eV_per_atom": 0.25, "mean_states_per_eV_per_atom_in_ranges_from_the_fermi_level": {"−1.5 to 0 eV": 0.23, "−0.3 to 0 eV": 0.24, "0 to 0.3 eV": 0.31, "0 to 1.5 eV": 0.42}, "shares_at_the_fermi_level_percent": {"Al 3p": 41, "Hf 5d": 23, "Cu 3d": 5, "the rest": 30}, "states_at_the_fermi_level_per_eV_per_atom_of_its_element": {"Hf 5d": 0.48, "Cu 3d": 0.052, "Al 3p": 0.17}}, "ground_state": {"method": "r²SCAN", "program": "our DFT code", "energy_above_hull_meV_per_atom": 24, "magnetic_order": "none"}, "notes_on_the_results": {"notes": ["Within 1.5 eV of the Fermi level the density of states, per eV and atom and averaged over about 0.1 eV, is highest (0.58) at +0.85 eV. Within 1.5 eV of the Fermi level it is lowest (0.15) at −0.70 eV."]}, "run_times": {"this_property": ["Our DFT code, r²SCAN single point with density of states (8 atoms, 9×9×9 k-mesh, 17×17×17 k-mesh for the density of states): 17 s on 16 vCPUs (AMD EPYC)."]}}